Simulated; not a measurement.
{"formula": "Y2Co3NiGe4", "space_group": "P-4m2", "property": "relaxed structure and formation energy", "method": {"name": "r²SCAN", "program": "dft", "known_error": "On magnetic metals in our tests, it missed measured formation enthalpies by 0.08 eV per atom and volumes by 2% on average. Its competing phases and elements may have used any of our builds. Put on one zero, their energies agreed within 0.13 meV per atom in nine of ten, but about one magnetic run in fifty ended in another state."}, "notes": ["A learned potential took the relaxation's first steps, and DFT finished it. No distortion of lower symmetry was looked for, except any that an order of spins or orbitals brings, so the crystal may be unstable against one.", "The hull is built from a list of measured and predicted phases of these elements, in the same method. Most of those were relaxed by a learned potential and then loosely by DFT, which in a few left the potential's cell as it was.", "In our tests the cohesive energies of 22 transition metals missed by 0.4 eV per atom on average, and a compound carries its elements' errors in proportion.", "The states at the Fermi level are averaged over about 0.1 eV.", "A label such as Co1 counts that element's sites, in the structure's order.", "Our list of phases has no other structure of this formula, so none was compared.", "r²SCAN puts the magnetic metals Cr, Fe and Co too low in energy beside many of their compounds, so one that has been made can seem unstable, most of all where that element is among its competing phases. In our tests, the formation energies of CoSb, Co₂P, Zr₂Co, HfCo₂, FeGe, FeSi and Cr₃Si lay about 0.1 to 0.2 eV per atom above measured ones, but those of Pt's alloys with Cr or Fe (CrPt₃, FePt, FePt₃ and Fe₃Pt) lay about as far below.", "r²SCAN can give a metal moments that are too large, or that the real one lacks, and can choose the wrong order."], "values": {"formation_energy_eV_per_atom": -0.538, "energy_above_hull_meV_per_atom": 59, "cohesive_energy_eV_per_atom": 4.8, "band_gap_eV": 0.0, "states_at_fermi_level_per_eV_per_atom": 0.64, "unenhanced_sommerfeld_coefficient_mJ_per_K2_per_mol_of_atoms": 1.51, "density_g_per_cm3": 7.46, "volume_Å3_per_atom": 15.67, "magnetic_order": "antiferromagnetic", "kind_of_order_is_decided_in_this_method": true, "net_moment_μB_per_formula_unit": 0.0, "dimensions_of_bonding": 3, "is_polar": false, "nearest_neighbours_Å": {"Co–Ge": 2.31, "Ni–Ge": 2.38, "Y–Ge": 3.09}, "neighbours": {"Y": "8 Ge (4 at 3.09 and 4 at 3.12 Å), 6 Co (4 at 3.11 and 2 at 3.12 Å) and 2 Ni at 3.12 Å [1 more Ge at 3.61 Å]", "Co1": "4 Ge at 2.38 Å, 4 Ni at 2.88 Å and 4 Y at 3.12 Å", "Co2": "5 Ge (1 at 2.31 and 4 at 2.35 Å) and 4 Y at 3.11 Å", "Ni": "4 Ge at 2.38 Å, 4 Co at 2.88 Å and 4 Y at 3.12 Å", "Ge1 and Ge2": "4 Co at 2.35 Å, 4 Ge at 2.88 Å and 4 Y at 3.12 Å", "Ge3": "3 Co (1 at 2.31 and 2 at 2.38 Å), 2 Ni at 2.38 Å and 4 Y at 3.09 Å [1 more Y at 3.61 Å]"}, "shortest_distances_of_other_pairs_Å": {"Co–Co": 3.72}, "lowest_mixture_of_other_formulas": [{"formula": "YCo2Ge2", "space_group": "I4/mmm", "share_of_atoms": 0.75, "formation_energy_eV_per_atom": -0.557, "structure_is_from": "the Materials Project"}, {"formula": "YNi2Ge2", "space_group": "I4/mmm", "share_of_atoms": 0.25, "formation_energy_eV_per_atom": -0.717, "structure_is_from": "the Materials Project"}], "energy_above_that_mixture_meV_per_atom": 59}, "structure": {"cell": {"a": 4.067, "c": 9.474}, "sites": [["Y", "2g", 0, 0.5, 0.2496], ["Co", "1a", 0, 0, 0], ["Co", "2g", 0, 0.5, 0.6245], ["Ni", "1b", 0.5, 0.5, 0], ["Ge", "1c", 0.5, 0.5, 0.5], ["Ge", "1d", 0, 0, 0.5], ["Ge", "2g", 0, 0.5, 0.8685]], "relaxed_in": "r²SCAN", "before_relaxation": {"source": "a calculated one from the Alexandria database", "space_group": "P-4m2", "cell": {"a": 4.068, "c": 9.67}, "sites": [["Y", "2g", 0, 0.5, 0.2529], ["Co", "1a", 0, 0, 0], ["Co", "2g", 0, 0.5, 0.6269], ["Ni", "1b", 0.5, 0.5, 0], ["Ge", "1c", 0.5, 0.5, 0.5], ["Ge", "1d", 0, 0, 0.5], ["Ge", "2g", 0, 0.5, 0.868]]}}, "notes_on_the_results": {"notes": ["The formation energy is relative to hcp Y (ferromagnetic in r²SCAN, unlike the real metal; the moments lower that metal by about 40 meV per Y atom), ferromagnetic fcc Co (lower in r²SCAN than its usual form), ferromagnetic fcc Ni and diamond Ge."]}, "run_times": {"relaxation_and_ground_state": ["The learned potential PET-OMat, first guess at the structure, which DFT may not use (10 atoms): 7 s on 4 vCPUs (Intel Xeon).", "r²SCAN single point, 9 runs: from 11 s (10 atoms, 196 k-points, light settings) to 72 s (20 atoms, 98 k-points, spin-polarised, light settings) on 4 vCPUs (AMD EPYC), summing to 5.9 min.", "r²SCAN single point, 4 runs (spin-polarised): from 22 s (10 atoms, 576 k-points) to 33 s (20 atoms, 288 k-points) on 16 vCPUs (AMD EPYC), summing to 1.9 min.", "r²SCAN relaxation (10 atoms, 256 k-points, spin-polarised, 5 steps): 20 s on 16 vCPUs (AMD EPYC).", "r²SCAN single point with band energies (20 atoms, 288 k-points, bands at 96 k-points, spin-polarised): 1.8 min on 16 vCPUs (AMD EPYC).", "Together these used 89 vCPU-minutes."]}}